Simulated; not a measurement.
{"formula": "CaTe", "space_group": "Fm-3m", "property": "an insulator's quasiparticle gap, with spin–orbit coupling", "method": {"name": "G₀W₀ with spin–orbit coupling, starting from the crystal as relaxed in r²SCAN+rVV10", "program": "dft", "run_in": "G₀W₀ with spin–orbit coupling", "as_run": ["G₀W₀ from r²SCAN, by the DFT code, on the structure that r²SCAN+rVV10 relaxed in the DFT code, with the screening's full dependence on frequency and without phonons. Each band edge is then moved as spin–orbit coupling moves it in r²SCAN."], "by_quantity": ["band gap, least direct gap: G₀W₀ from r²SCAN, plus r²SCAN's shift by spin–orbit coupling"], "in_general": "One step of many-body perturbation theory corrects the band edges, usually r²SCAN's. With elements beyond Ni, each then moves as spin–orbit coupling moves it in r²SCAN. Excitons and phonons are left out. On 23 heavy-atom crystals it missed measured gaps by 0.2 eV on average and 0.9 at worst, mostly too wide. Beyond those, CsF's was 0.8 too narrow. Copper's filled d levels make gaps about 1 eV too narrow, probably partly because our basis is incomplete. The DFT code calculates the quasiparticle levels, and r²SCAN's with and without the coupling. Our own scripts extrapolate the first in plane waves and k-points, interpolate them onto the crystal's denser bands, and add the coupling's effect.", "caveats": ["No parameter was fitted to measurement, but r²SCAN is G₀W₀'s usual start here because it came nearest to measured gaps in tests, which may have included this crystal."]}, "notes": ["G₀W₀ from r²SCAN, by the DFT code, on the structure that r²SCAN+rVV10 relaxed in the DFT code, with the screening's full dependence on frequency and without phonons. Each band edge is then moved as spin–orbit coupling moves it in r²SCAN."], "values": {"band_gap_by_G₀W₀_plus_r²SCAN's_shift_by_spin–orbit_coupling_in_eV": 2.91, "least_direct_gap_by_G₀W₀_plus_r²SCAN's_shift_by_spin–orbit_coupling_in_eV": 4.14, "excess_of_the_least_direct_gap_over_the_band_gap_by_G₀W₀_plus_r²SCAN's_shift_by_spin–orbit_coupling_in_eV": 1.23}, "structure": {"cell": {"a": 6.348}, "sites": [["Ca", "4a", 0, 0, 0], ["Te", "4b", 0.5, 0.5, 0.5]], "relaxed_in": "r²SCAN+rVV10", "starting_structure": "a measured one from the Crystallography Open Database"}, "notes_on_the_results": {"notes": ["Band gap in G₀W₀, with spin–orbit coupling: 2.91 eV, indirect, from Γ to X. The least direct gap is 4.14 eV, at X. Without the coupling the band gap is 3.19 eV. The steps and the error that follow are of that gap.", "In r²SCAN without rVV10, G₀W₀'s two edge states lie 1.92 eV apart. With bare exact exchange in place of r²SCAN's exchange and correlation they would lie 8.0 eV apart, so screening takes back 4.8 eV. The quasiparticles' weights Z are 0.79 at the top and 0.80 at the bottom.", "Convergence: 128 k-points, with the screening and the empty bands cut off at 100 eV, give an unconverged 3.06 eV. Extrapolating the mesh, from 64 and 128 points, changes that by +0.04 eV. Extrapolating the basis, by runs with harder PAW files and cutoffs of up to 600 eV on a coarser mesh, changes it by +0.09 eV. The numerical error is about ±0.06 eV, mostly from the basis."], "on_the_method": {"caveats": ["The numerical error is about ±0.06 eV, mostly from the basis."], "uncertainty_of_the_calculation": {"band gap": "0.06 eV"}}}, "run_times": {"this_calculation": ["G₀W₀@r²SCAN quasiparticle energies with their ground state, 6 runs (2 atoms): from 4 s (2×2×2 k-mesh, 158 bands, 100 eV screening cutoff) to 3.7 min (2×2×2 k-mesh, 2,147 bands, 600 eV screening cutoff) on 4 vCPUs (AMD EPYC), summing to 5.9 min.", "r²SCAN+rVV10 single point with band energies (2 atoms, 5×5×5 k-mesh, bands at 9 k-points): 2 s on 4 vCPUs (AMD EPYC).", "r²SCAN single point, 2 runs (2 atoms): 1 s (5×5×5 k-mesh) and 1 s (9×9×9 k-mesh) on 4 vCPUs (AMD EPYC).", "r²SCAN single point with band energies, 4 runs (2 atoms, 5×5×5 k-mesh): from 1 s (bands at 48 k-points) to 2 s (bands at 4 k-points) on 4 vCPUs (AMD EPYC), summing to 5 s.", "r²SCAN+SOC single point with band energies (2 atoms, 5×5×5 k-mesh, with a search for the band edges over many further k-points): 7 s on 4 vCPUs (AMD EPYC).", "Together these used 25 vCPU-minutes."]}}